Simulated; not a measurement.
{"formula": "AlV4S8", "space_group": "F-43m", "property": "phonon-limited electrical resistivity", "method": {"name": "An attempt at harmonic phonons and their coupling to each spin's electrons by linear response in PBEsol, without spin–orbit coupling, and then at the Boltzmann equation with the spins held as they came out, whose result our own script scales to the converged plasma energies", "program": "dft"}, "notes": ["Magnons and disorder of the spins are left out. They add to the resistivity and mix the two spins' currents, the more so the nearer the ordering temperature is, which isn't calculated here.", "These numbers are for spins that are held in order, which can itself make directions differ. If the real crystal orders only below 300 K, or not at all, then at 300 K its current isn't polarised, and any disordered moments may scatter more than the phonons do.", "It's in PBEsol since we don't run r²SCAN's linear response on magnets.", "The remaining notes are on the crystal's structure and ground state.", "Without a U, r²SCAN can turn an insulating sulfide or selenide with moments into a metal, as r²SCAN did GaV₄S₈ in our tests, though most such metals had no gap in HSE06 either.", "r²SCAN can give a metal moments that are too large, or that the real one lacks, and can choose the wrong order."], "caution": "Some of these results are doubtful; see the notes after them.", "structure": {"cell": {"a": 9.701}, "sites": [["Al", "4a", 0, 0, 0], ["V", "16e", 0.3939, 0.3939, 0.3939], ["S", "16e", 0.1346, 0.1346, 0.1346], ["S", "16e", 0.6284, 0.6284, 0.6284]], "relaxed_in": "r²SCAN", "starting_structure": "a calculated one from the Materials Project"}, "values": {"resistivity_300K_microohm_cm": null}, "ground_state": {"method": "r²SCAN", "program": "dft", "energy_above_hull_meV_per_atom": 0, "magnetic_order": "ferromagnetic"}, "notes_on_the_results": {"notes": ["No value is given. Its moments change by 94% with the smearing and k-points of the linear response, so they are too fragile for it.", "The run's numbers follow all the same. They may be far off.", "The DFT code relaxed the crystal again in PBEsol, starting from the ground state's magnetic order, where its volume is 4.4% smaller. The moments within its atoms' spheres are 22% below the ground state's, and its net moment is 4.60 μB per formula unit, against the ground state's 5.00. Linear response gave its harmonic phonons and their coupling to each spin's electrons, on a mesh that stands for a supercell 14 Å wide.", "With the spins held as they came out, the Boltzmann equation gives a perfect crystal 671 μΩ cm from phonons at 300 K. The mean free path, weighted by the current, is 0.828 nm. That is so short that a real crystal's resistivity would begin to saturate.", "Carriers, in PBEsol: those of the majority spin have a plasma energy of 0.77 eV and 0.36 states per eV per atom, with λ = 0.85 and λ_tr = 0.83. Those of the minority have a plasma energy of 0.80 eV and 0.32 states per eV per atom, with λ = 0.73 and λ_tr = 0.68. λ_tr counts each collision by how much it turns the current.", "By Ziman's formula, each spin's conductivity goes as its plasma energy squared over λ_tr. If only phonons scatter, and no collision flips a spin, the current's spin polarisation is then −14%.", "By Drude's formula, the resistivity is scaled from the plasma energies on the Fermi surface's mesh to the converged ones. On half as many points along each axis of that mesh, it differs by 2%. For a spin that carries much of the current, the density of states on the mesh for the Fermi surface is 4% above the converged one, so λ is probably about as much too high. The phonons' own mesh wasn't refined.", "The remaining notes are on the crystal's structure and ground state.", "The V ions lie on a symmetry axis and, by a rough count from the net moment, may have their d level partly filled, and no run started from a Jahn–Teller distortion that alternates from ion to ion. So r²SCAN could have missed a gap that needs such a distortion, or an order of the orbitals or charges."], "on_the_method": {"known_error": "It leaves out magnons and disorder of the spins, and in our tests it gave 0.24 to 0.79 times the measured resistivities of seven magnets that are ordered at 300 K, and Fe's current a polarisation of 21%, against 77% measured in a film (arXiv:2412.20531). Those runs had passed the checks that this one failed."}}, "run_times": {"this_property": ["PBEsol single point, 2 runs (13 atoms, spin-polarised): 9 s (4×4×4 k-mesh) and 16 s (432 k-points) on 4 vCPUs (AMD EPYC).", "PBEsol relaxation (13 atoms, 6×6×6 k-mesh, spin-polarised, 7 steps): 13 s on 16 vCPUs (AMD EPYC).", "PBEsol DFPT electron–phonon coupling with its ground state and Boltzmann resistivity (13 atoms, 4×4×4 k-mesh, 2×2×2 q-mesh, 12×12×12 fine k- and q-mesh, spin-polarised): 16 min on 16 vCPUs (AMD EPYC).", "Together these used 4.5 vCPU-hours."]}}